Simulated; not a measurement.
{"formula": "BaCrO4", "space_group": "Pnma", "property": "the elastic constants, and the bulk, shear and Young's moduli, in a hybrid", "method": {"name": "small strains in a hybrid, starting from the crystal as relaxed in B3LYP", "program": "dft", "run_in": "B3LYP", "in_general": "The crystal is strained slightly along each independent direction, in the hybrid that relaxed it and its own magnetic order. Each cell's atoms are relaxed on a coarse k-mesh, and r²SCAN's change of stress on a fine one corrects for that, except in a magnetic or correlated insulator, or where a strain nearly closes r²SCAN's gap. The moduli are Hill's means at 0 K. The DFT code relaxes the crystal and each strained cell's atoms, and gives the stresses. Our own scripts combine them and fit the constants."}, "values": {"bulk_modulus_in_GPa": null, "shear_modulus_in_GPa": null, "Young's_modulus_in_GPa": null}, "structure": {"cell": {"a": 9.146, "b": 5.727, "c": 7.436}, "sites": [["Ba", "4c", 0.1829, 0.25, 0.1549], ["Cr", "4c", 0.0568, 0.25, 0.6898], ["O", "4c", 0.1787, 0.25, 0.5305], ["O", "4c", 0.3916, 0.25, 0.8898], ["O", "8d", 0.0797, 0.0163, 0.8158]], "relaxed_in": "B3LYP", "starting_structure": "a calculated one from the Materials Project"}, "notes_on_the_results": {"notes": ["There are no elastic constants in B3LYP. The strained cells are first relaxed in r²SCAN, from the hybrid's structure. There a strain of about 1% moves atoms by up to 0.19 Å, too far for the stresses to be taken as linear in it. So in that functional, and at that lattice, the crystal is very soft along that motion, or unstable."]}, "run_times": {"this_calculation": ["r²SCAN relaxation in a fixed cell for the elastic constants, 7 runs (24 atoms, 48 k-points): from 36 s (6 steps) to 4.0 min (11 steps) on 16 vCPUs, summing to 11 min."]}}